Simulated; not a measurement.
{"formula": "CaBi2TiO6", "space_group": "R3", "property": "orbital make-up of the electronic states", "method": {"name": "r²SCAN, with Löwdin's projections of the states", "program": "our DFT code", "known_error": "In our tests on 61 crystals, our DFT code and VASP agreed within 0.05 eV on a centre and 1 point on a share nine times in ten, but another choice of orbitals often changes a share by 10 to 60% of itself, and typically moves a centre by 0.1 eV, or by 0.3 for an early metal's d and 0.7 for a metal's p."}, "notes": ["Our DFT code projects the states on free atoms' orbitals, made orthogonal by Löwdin's method, and our own script averages over energy, so counts and shares are approximate.", "A shell's centre is the mean energy of the middle 80% of its filled states, over all its element's atoms, and its marks are the means around their 10% and 90% points. Its count includes its share of the bonds, so a formally empty shell has one too.", "What a shell has below the lowest energy that is counted, as in the 2s bands of N, O and F, is left out, so its count can be short.", "Energies are from the valence-band top, and states are counted down to −12 eV, or −17 for Bi 6s. A shell may have gaps between its marks, so its centre is a mean and needn't be a level. Weight in a distant band can pull a mark far out, and the centre too.", "The shares of the highest filled and the lowest empty state are means over any states that are degenerate with them. Those within 0.3 eV can differ, since a flatter band nearby can outweigh that state.", "The rest of the states lies in shells that aren't named, such as most elements' outer s, or in no orbital, as between the atoms. Most metals' empty p shells aren't projected on, so their neighbours' counts and shares take in part of that weight.", "The empty d shell of Ca is projected on for the shares, and not for the counts.", "The d shell of Ca is wide enough to take in part of the neighbours' states, so its weight in the filled states can be too high.", "These states are calculated without spin–orbit coupling, which would split Bi 6p.", "The remaining notes are on the crystal's structure and ground state.", "With spin–orbit coupling a gap in r²SCAN is usually too narrow, so it needn't be nearer the real one than the gap without."], "values": {"filled_shells": {"Bi 6s": {"electrons_per_atom": 1.7, "centre_eV": -8.28, "lower_mark_eV": -9.8, "upper_mark_eV": -0.8}, "Bi 6p": {"electrons_per_atom": 1.4, "centre_eV": -3.55, "lower_mark_eV": -4.6, "upper_mark_eV": -1.5}, "Ti 3d": {"electrons_per_atom": 2.0, "centre_eV": -3.06, "lower_mark_eV": -4.5, "upper_mark_eV": -1.4}, "O 2p": {"electrons_per_atom": 5.0, "centre_eV": -2.38, "lower_mark_eV": -4.3, "upper_mark_eV": -0.8}}, "shares_within_0.3_eV_of_the_valence_band_top_percent": {"O 2p": 79, "Bi 6s": 13, "Ti 3d": 2, "Bi 6p": 2, "Ca 3d": 1, "the rest": 3}, "shares_within_0.3_eV_of_the_conduction_band_bottom_percent": {"Ti 3d": 67, "Bi 6p": 17, "O 2p": 11, "Ca 3d": 1, "the rest": 4}, "shares_of_the_highest_filled_state_percent": {"O 2p": 78, "Bi 6s": 15, "Bi 6p": 2, "Ti 3d": 1, "Ca 3d": 1, "the rest": 2}, "shares_of_the_lowest_empty_state_percent": {"Ti 3d": 64, "Bi 6p": 21, "O 2p": 8, "Ca 3d": 1, "the rest": 5}}, "structure": {"cell": {"a": 5.793, "c": 14.543}, "sites": [["Ca", "3a", 0, 0, 0], ["Bi", "3a", 0, 0, 0.2214], ["Bi", "3a", 0, 0, 0.7144], ["Ti", "3a", 0, 0, 0.5031], ["O", "9b", 0.031, 0.7545, 0.6047], ["O", "9b", 0.0951, 0.3396, 0.1125]], "relaxed_in": "r²SCAN", "starting_structure": "a calculated one from the Alexandria database"}, "ground_state": {"method": "r²SCAN", "program": "our DFT code", "energy_above_hull_meV_per_atom": 64, "magnetic_order": "none"}, "notes_on_the_results": {"notes": ["The remaining notes are on the crystal's structure and ground state.", "Without spin–orbit coupling, a wide gap in r²SCAN of an oxide of Bi is typically within about 10% of the measured edge of absorption."]}, "run_times": {"this_property": ["Our DFT code, r²SCAN single point with density of states, 2 runs (10 atoms, 6×6×6 k-mesh, 12×12×12 k-mesh for the density of states): 34 to 36 s each on 16 vCPUs (AMD EPYC).", "Of these, the runs added for the analysis of the shells (methods run: r²SCAN) used 9.6 vCPU-minutes.", "Of these, the runs added for the analysis of the band edges (methods run: r²SCAN) used 9.1 vCPU-minutes.", "A calculation may also rest on runs that weren't added for it."]}}